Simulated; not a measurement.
{"material": "amorphous B₆₉Ca₃₁ oxide", "nominal_atomic_percent": {"B": 29.42, "Ca": 13.22, "O": 57.36}, "how_its_cells_were_made": "The learned potential PET-MAD-S 1.6 cooled 6 melts of about 102 atoms (starting temperature 2600 to 3100 K) at 70 to 86 K/ps, with its pressure corrected to DFT's, to 45% of their starting temperature, and then to 300 K in a few ps. VASP, in r²SCAN+rVV10 without spin, then relaxed each glass's atoms and volume at 0 K. Springs kept the hot anions from pairing. So fast a quench leaves more disorder than a real glass has, and the composition may really crystallise or unmix.", "cell": "Number 5 of 6. One cell's values scatter about the glass's.", "atoms_in_the_cell": {"B": 30, "Ca": 13, "O": 58}, "structure": {"method": "A learned potential's quench, last relaxed in r²SCAN+rVV10 by our DFT code.", "cubic_cell_side_angstrom": 10.375, "positions_angstrom": {"B": [[0.99, 5.5, 7.58], [9.13, 3.52, 0.5], [3.14, 3.7, 4.79], [0.47, 9.85, 0.1], [10.3, 0.09, 2.54], [3.43, 6.3, 0.16], [10.32, 2.37, 6.62], [1.37, 2.78, 8.6], [4.8, 4.36, 0.6], [8.65, 1.83, 2.12], [6.75, 0.35, 9.33], [4.36, 0.8, 2.72], [6.37, 1.15, 1.21], [3.49, 2.07, 7.03], [2.16, 0.14, 1.75], [6.96, 3.91, 9.66], [8.07, 1.87, 6.19], [5.99, 8.0, 3.89], [2.42, 4.05, 0.05], [1.1, 8.5, 2.69], [4.78, 7.66, 1.71], [4.42, 10.29, 7.23], [8.58, 5.68, 1.47], [6.72, 7.1, 6.09], [0.46, 5.52, 5.19], [6.02, 1.52, 7.25], [4.99, 4.42, 3.34], [7.36, 3.96, 2.99], [3.32, 6.21, 8.11], [0.69, 7.77, 5.78]], "Ca": [[5.64, 7.67, 8.98], [3.75, 1.31, 9.83], [0.07, 2.88, 3.76], [9.03, 7.21, 3.77], [8.57, 5.36, 7.27], [6.54, 0.34, 4.53], [2.04, 0.16, 4.81], [8.73, 9.23, 7.46], [5.45, 4.41, 6.6], [2.13, 9.02, 8.28], [7.74, 9.03, 1.18], [2.62, 5.94, 3.07], [0.39, 6.8, 0.15]], "O": [[4.62, 5.58, 10.25], [3.63, 3.45, 0.21], [7.19, 7.56, 7.29], [9.03, 2.87, 6.27], [7.07, 8.66, 3.38], [2.11, 3.73, 3.97], [0.72, 1.8, 5.72], [4.8, 2.22, 7.69], [5.91, 7.92, 5.27], [0.16, 6.13, 8.41], [2.25, 5.35, 0.47], [9.46, 4.88, 0.76], [8.05, 2.81, 3.06], [1.47, 8.79, 6.2], [9.72, 7.69, 5.93], [0.18, 2.58, 7.98], [0.15, 9.12, 9.37], [0.13, 9.25, 3.4], [4.19, 0.42, 3.97], [2.24, 9.18, 2.32], [10.05, 5.14, 4.19], [9.23, 0.88, 3.02], [5.84, 0.68, 0.04], [5.65, 1.27, 2.37], [1.17, 0.88, 2.52], [4.31, 9.58, 8.37], [6.79, 4.59, 8.53], [4.18, 4.67, 4.47], [8.35, 0.58, 6.0], [3.45, 0.79, 1.69], [6.2, 3.94, 3.7], [1.32, 6.65, 5.13], [0.41, 4.9, 6.43], [3.55, 7.14, 1.3], [8.21, 3.31, 9.93], [5.62, 0.21, 6.64], [4.52, 4.62, 2.1], [9.99, 9.9, 1.17], [2.57, 2.39, 8.13], [5.68, 8.15, 0.88], [7.36, 9.53, 9.34], [8.7, 7.0, 1.31], [3.02, 7.04, 9.27], [7.07, 5.87, 5.64], [1.35, 3.39, 9.84], [0.86, 7.22, 2.41], [4.47, 6.33, 7.49], [3.45, 2.96, 5.89], [2.34, 5.34, 7.68], [6.89, 1.29, 8.37], [7.71, 1.17, 1.25], [6.05, 3.71, 0.34], [4.92, 7.54, 3.12], [3.28, 0.6, 6.76], [6.73, 2.31, 6.23], [7.71, 5.16, 2.41], [9.64, 2.58, 1.34], [1.75, 0.03, 0.25]]}}, "density": {"method": "The volume that VASP's r²SCAN+rVV10 gave after the learned potential's quench.", "known_error": "It was 4% from the measured density (root mean square) in 45 oxide glasses and dense films.", "g_per_cm3": 2.64}, "thermal_conductivity": {"method": "Calculated by the harmonic theory of Allen and Feldman, in r²SCAN+rVV10 without spin, by our plane-wave PAW DFT code. That relaxed the cell's atoms again at its volume, to 0.003 eV/Å, and found its force constants by perturbation theory, at 500 eV and Γ. They were interpolated to 4×4×4 wavevectors, with the long-ranged forces of the Born charges. A mode's diffusivity sums its couplings to the others by the heat flux, and we gave that sum's delta function a Gaussian's standard deviation of 1.7 meV, which is four spacings of the lower half of the modes. The modes have Bose–Einstein statistics, and the structure is frozen at every temperature. Anharmonicity, the long free paths of sound waves, any electrons' heat and a film's interfaces are left out.", "known_error": "It usually reads low, and it failed its check on films. For about 55 bulk oxide glasses at room temperature, it gave a median 0.8 of the measured value, and 0.65 to 1.1 for eight in ten. About a quarter of those were measured as diffusivities, which we multiplied by our own heat capacities. For 19 oxide and nitride films the median was 0.8 too, but that range was 0.5 to 1.6, and it predicted the changes between one laboratory's films no better than assuming none. In–Zn and In–Ga–Zn oxides read 0.45 to 0.75, and no oxide of Hf or Zr could be checked. Other temperatures are nearly unchecked, and the cold values can be much lower still, as Si₃N₄'s was at 100 K.", "cautions": ["Some of these results are doubtful; see the notes after them."], "at_300_k_w_per_m_k": 0.725, "along_x_y_and_z_at_300_k_w_per_m_k": [0.843, 0.591, 0.741], "by_temperature_w_per_m_k": {"100 K": 0.407, "150 K": 0.534, "200 K": 0.617, "250 K": 0.677, "300 K": 0.725, "400 K": 0.798, "500 K": 0.849, "600 K": 0.886}, "notes_on_the_results": {"cautions": ["In this cell, some interpolated modes away from Γ are imaginary, and are left out."]}}, "dielectric_response": {"method": "Perturbation theory in r²SCAN+rVV10 by our DFT code, on a shifted 2×2×2 mesh, with the ions' part from the harmonic modes at Γ. One soft mode can dominate that part in a cell.", "known_error": "These weren't themselves checked against measurements. In 356 oxide cells both constants were a median 2% above those of a method in VASP, whose static constant erred by about 25% against measured oxides. That one was 1.6 to 1.8 times too high for five of nine films with much La or Zr, and only 0.4 to 0.6 of the four highest measured constants, those of Nb₂O₅, SrTa₂O₆, LaLuO₃ and a bismuth borate.", "electronic_dielectric_constant": 2.66, "static_dielectric_constant": 7.64, "mean_born_charges_e": {"B": 2.2, "Ca": 2.4, "O": -1.68}}, "run_times": ["r²SCAN+rVV10 relaxation, perturbation theory with a field and Allen–Feldman sums in our DFT code (101 atoms): 386 s on 16 vCPUs (AMD EPYC)."]}